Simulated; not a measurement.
{"formula": "YMn6Ge6", "space_group": "Immm", "property": "electric field gradients and quadrupole couplings", "method": {"name": "r²SCAN", "program": "dft", "known_error": "In our tests on 74 crystals, none a known magnet or with a U, 83 quadrupole couplings lay typically 10% from the measured ones, but small ones can be far off, and in four salts with nearly degenerate d orbitals Fe's Mössbauer splittings were mostly 1.6 to 3 times too large."}, "notes": ["The gradients are for atoms at rest. Vzz is the tensor's principal value of largest size. A coupling is the size of eQVzz/h, for the isotope's tabulated quadrupole moment Q (Stone, IAEA, INDC(NDS)-0833, 2021). A site's number counts its element's sites in the structure's order.", "The remaining notes are on the crystal's structure and ground state.", "r²SCAN can give a metal moments that are too large, or that the real one lacks, and can choose the wrong order."], "caution": "Some of these results are doubtful; see the notes after them.", "values": {"sites": {"Y": {"Vzz_1e21_V_per_m2": -2.1, "asymmetry": 0.41}, "Mn1": {"Vzz_1e21_V_per_m2": -4.35, "asymmetry": 0.32, "Vzz_axis": "along c", "isotope": "55Mn", "quadrupole_coupling_size_MHz": 34.7, "highest_NQR_line_MHz": 10.2}, "Mn2": {"Vzz_1e21_V_per_m2": -4.21, "asymmetry": 0.67, "Vzz_axis": "at 53° to its shortest bond (to Ge)", "isotope": "55Mn", "quadrupole_coupling_size_MHz": 33.6, "highest_NQR_line_MHz": 9.39}, "Ge1": {"Vzz_1e21_V_per_m2": -6.09, "asymmetry": 0.03, "isotope": "73Ge", "quadrupole_coupling_size_MHz": 28.9, "highest_NQR_line_MHz": 4.81}, "Ge2": {"Vzz_1e21_V_per_m2": -15.8, "asymmetry": 0.46, "isotope": "73Ge", "quadrupole_coupling_size_MHz": 75.0, "highest_NQR_line_MHz": 12.3}, "Ge3": {"Vzz_1e21_V_per_m2": -13.4, "asymmetry": 0.53, "isotope": "73Ge", "quadrupole_coupling_size_MHz": 63.4, "highest_NQR_line_MHz": 10.3}}}, "structure": {"cell": {"a": 5.201, "b": 8.142, "c": 8.97}, "sites": [["Y", "2a", 0, 0, 0], ["Mn", "4h", 0, 0.2465, 0.5], ["Mn", "8k", 0.25, 0.25, 0.25], ["Ge", "4g", 0, 0.3465, 0], ["Ge", "4i", 0, 0, 0.3346], ["Ge", "4j", 0.5, 0, 0.1644]], "relaxed_in": "r²SCAN", "starting_structure": "a calculated one from the Alexandria database"}, "ground_state": {"method": "r²SCAN", "program": "dft", "energy_above_hull_meV_per_atom": 49, "magnetic_order": "antiferromagnetic", "kind_of_order_is_decided_in_this_method": false}, "notes_on_the_results": {"notes": ["By Löwdin's projections, Mn1's d orbitals hold 5.90 electrons, and dxy + dx²−y² − (dxz + dyz)/2 − dz² is −0.09, with z along the axis of Vzz; Mn2's d orbitals hold 5.88 electrons, and dxy + dx²−y² − (dxz + dyz)/2 − dz² is −0.08, with z along the axis of Vzz. These counts move charge from anions to cations, so they compare only between sites with like neighbours, and to about 0.03 electron. A positive imbalance makes Vzz more positive, but uneven p orbitals, which aren't counted, often outweigh it.", "At Y, Ge1, Ge2 and Ge3, a coarser mesh of k-points may change the gradient by up to a quarter, or by 0.04 × 10²¹ V/m² where it is small.", "The gradients are those of the magnetic state, whose order, uneven filling of the orbitals or slight distortion can give a site a gradient or an asymmetry that the structure's symmetry forbids. Where it makes a site's atoms differ, the largest is given. Vzz runs from −4.35 to −4.16 at Mn1, from −2.10 to −1.98 at Y, from −6.09 to −5.32 at Ge1, from −15.8 to −14.0 at Ge2 and from −13.4 to −10.9 at Ge3. An NQR line leaves out the hyperfine field of that order, which would split it.", "The remaining notes are on the crystal's structure and ground state.", "Another structure of this formula, one from the Materials Project in space group P6/mmm, lies 13 meV per atom below the crystal.", "The magnetic order is undecided, since the lowest states are too close to rank with confidence."]}, "run_times": {"this_property": ["r²SCAN single point with electric field gradients, 2 runs (52 atoms, spin-polarised): 2.2 min (72 k-points) and 3.5 min (150 k-points) on 16 vCPUs (Intel Xeon).", "r²SCAN single point (52 atoms, 144 k-points, spin-polarised): 8.2 min on 16 vCPUs (Intel Xeon).", "Together these used 3.7 vCPU-hours."]}}